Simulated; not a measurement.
{"formula": "C6H9AsO6", "space_group": "R3c", "property": "relaxed structure and formation energy", "method": {"name": "r²SCAN+rVV10", "program": "dft", "known_error": "On molecular and organic crystals with hydrogen in our tests, none with a Hubbard U, it put 14 formation energies 0.1 eV per atom below their measured enthalpies, and made volumes 5% too small, on average. Its competing phases and elements may have used any of our builds. Put on one zero, their energies agreed within 0.13 meV per atom in nine of ten, but about one magnetic run in fifty ended in another state."}, "notes": ["The hull is built from a list of measured and predicted phases of these elements, in the same method. Most of those were relaxed by a learned potential and then loosely by DFT, which in a few left the potential's cell as it was.", "The formation energy leaves out zero-point energy, which matters with so much hydrogen.", "The cohesive energy is relative to free atoms, and not to free molecules.", "An organic compound can lie far above the hull and still keep, since its bonds change only over high barriers.", "The groups are judged by their atoms' distances, and leave out bonds to metals.", "A label such as C1 counts that element's sites, in the structure's order.", "Our list of phases has no other structure of this formula, so none was compared.", "In a crystal of molecules, the gap in r²SCAN+rVV10 was typically 35 to 45% narrower than by G₀W₀ in our tests."], "values": {"formation_energy_eV_per_atom": -0.657, "energy_above_hull_meV_per_atom": 145, "cohesive_energy_eV_per_atom": 4.63, "band_gap_eV": 5.13, "gap_is_direct": false, "least_direct_gap_eV": 5.21, "density_g_per_cm3": 1.91, "volume_Å3_per_atom": 9.98, "magnetic_order": "none", "covalent_groups_of_non_metals_per_formula_unit": {"C6H9AsO6": 1}, "dimensions_of_bonding": 0, "is_polar": true, "nearest_neighbours_Å": {"C–H": 1.09, "C–O": 1.23, "As–O": 1.86}, "neighbours": {"C1": "3 H at 1.09 Å and 1 C at 1.49 Å", "C2": "2 O at 1.23 and 1.33 Å (119° apart) and 1 C at 1.49 Å", "H1, H2 and H3": "1 C at 1.09 Å", "As": "3 O at 1.86 Å [AsO₃ trigonal pyramid]", "O1": "1 C at 1.33 Å and 1 As at 1.86 Å (C–O–As 108°)", "O2": "1 C at 1.23 Å"}, "lowest_mixture_of_other_formulas": [{"formula": "H2O", "space_group": "R-3", "share_of_atoms": 0.614, "formation_energy_eV_per_atom": -1.067, "structure_is_from": "the Materials Project"}, {"formula": "C", "share_of_atoms": 0.273}, {"formula": "As2O3", "space_group": "P2_1/c", "share_of_atoms": 0.114, "formation_energy_eV_per_atom": -1.299, "structure_is_from": "the Materials Project"}], "energy_above_that_mixture_meV_per_atom": 145}, "measured": ["Measured at an unlisted temperature: a = 13.203 Å and c = 9.639 Å (Marsh, Acta Crystallographica B, 1997; COD 2101801). The relaxed volume is 9.4% smaller. In the measured cell, the relaxed fractional coordinates put every atom but H within 0.10 Å of its measured place, and every H within 0.32 Å. A measured place of H is often rough, above all where it was found with X-rays, which hardly see H and put it too near the atom that it is bonded to.", "Measured: volume 11.02 Å³/atom (diffraction)."], "structure": {"cell": {"a": 12.818, "c": 9.26}, "sites": [["C", "18b", -0.0016, 0.4506, 0], ["C", "18b", 0.1047, 0.2263, 0.4089], ["H", "18b", 0.0082, 0.4687, 0.884], ["H", "18b", -0.006, 0.3639, 0.0153], ["H", "18b", 0.1975, 0.415, 0.3745], ["As", "6a", 0, 0, 0.4827], ["O", "18b", 0.0104, 0.1226, 0.3658], ["O", "18b", 0.0549, 0.2254, 0.0042]], "relaxed_in": "r²SCAN+rVV10", "before_relaxation": {"source": "a measured one from the Crystallography Open Database", "space_group": "R3c", "cell": {"a": 13.203, "c": 9.639}, "sites": [["C", "18b", 0.0063, 0.4564, 0], ["C", "18b", 0.1055, 0.2226, 0.4066], ["H", "18b", 0.0073, 0.4727, 0.8958], ["H", "18b", 0.0183, 0.3867, 0.0198], ["H", "18b", 0.182, 0.403, 0.3811], ["As", "6a", 0, 0, 0.4751], ["O", "18b", 0.0148, 0.1204, 0.3648], ["O", "18b", 0.0555, 0.2235, 0]]}}, "notes_on_the_results": {"notes": ["DFT reaches this structure both by itself and after a learned potential has taken the relaxation's first steps. No distortion of lower symmetry was looked for, except any that an order of spins or orbitals brings, so the crystal may be unstable against one.", "Its volume ends 9% smaller than in the measured structure from which it began. The calculation leaves out thermal and zero-point expansion.", "The strongest bonds, judged by their lengths, form separate C₆H₉AsO₆ groups, and the shortest contact between those is H–O at 2.27 Å. Between atoms other than H it is C–O at 3.28 Å.", "The formation energy is relative to graphite, H₂ molecules, grey As and O₂ molecules.", "The relaxed crystal is itself among the listed phases, and the Materials Project or the COD lists a sample in its space group.", "No moments survive from a start with parallel spins.", "The band gap is indirect, from Γ to the zone-boundary point k = (0.5, 0.5, 0). The least direct gap lies at Γ. Here k is in the reciprocal axes of the conventional cell."]}, "run_times": {"relaxation_and_ground_state": ["The learned potential PET-MAD, first guess at the structure, which DFT may not use (44 atoms): 18 s on 4 vCPUs (AMD EPYC).", "r²SCAN+rVV10 single point, 2 runs (44 atoms, 3×3×3 k-mesh, spin-polarised): 24 to 27 s each on 4 vCPUs.", "r²SCAN+rVV10 relaxation, 4 runs (44 atoms): from 15 s (3×3×3 k-mesh, 5 steps) to 28 s (3×3×3 k-mesh, 14 steps) on 16 vCPUs, summing to 94 s.", "r²SCAN+rVV10 single point with band energies, 2 runs (44 atoms, 3×3×3 k-mesh): 10 s (bands at 20 k-points) and 17 s (bands at 37 k-points) on 16 vCPUs.", "Together these used 37 vCPU-minutes."]}}